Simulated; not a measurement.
{"material": "amorphous SiO₂/largely crystalline HfO₂ with an oxide layer of 75% Mo and 25% Ge", "family": "dipole layers between amorphous silica and largely crystalline hafnia", "design": {"dopant": "Ge", "codopant": "Mo", "share": 75}, "added_cations_1e14_per_cm2": {"Ge": 1.81, "Mo": 5.44}, "method": "Learned potentials made this structure. NEP89 quenched the two films, and PET-MAD relaxed them, and then, with every mass set to 25 u, melted the middle of the stack at 5000 K, held it at 3200 K for 4.5 ps, cooled it to 1400 K in 9 ps and then to 100 K, and relaxed it. r²SCAN at 500 eV (PAW, Γ point, dipole correction) then relaxed it for up to 12 steps, towards 0.12 eV/Å. Atoms tagged 0 stayed where the potentials put them, and those tagged 2 moved as one body. The undoped stacks' and crystalline oxides' values were calculated beforehand in the DFT code, with the same PAW files. A threshold shift is the vacuum step of a blank, which is the same stack with a layer of HfO₂, less this stack's.", "check_against_measurements": "This method missed its check: for six elements, differences between mean shifts were 0.32 V off, where 0.25 was allowed and predicting no change gives 0.44. That supports a large change's direction, and not its size. The other quantities are unchecked. No measured shift was compared for Ge. No measured shift was compared for Mo.", "limits": "There is no silicon channel, gate metal or fixed charge, and the layer was put at the interface by hand. The potentials have no explicit long-range electrostatics. PET-MAD's energies favour large dipoles more than r²SCAN's do, so it probably exaggerates differences between layers. The slab's free faces can set its gap. The melt's height is fixed by an assumed volume for each oxide, which the added thickness mostly repeats.", "note": "This is one small glass. Its step scatters from glass to glass by 0.6 to 1.2 V, depending on the layer, so only the mean of many is a prediction. A state's shares are as the DFT code divides it among the atoms, and another division would give other shares.", "zero_of_the_shifts": "The blank only adds HfO₂ to HfO₂, which should shift nothing, yet its vacuum step lies 0.26 ± 0.05 V from that of the stack with no layer, for an unknown cause. So the zero of these shifts is unsure by about that much, and those from the blank were mostly more negative than the measured ones. This layer's mean shift is negative from the blank and positive from the stack with no layer, so the calculation doesn't show which way it moves a threshold.", "threshold_shift_of_all_cells_V": {"mean": -0.179, "standard_error": 0.084, "cells": 123, "mean_from_the_stack_with_no_layer": 0.086}, "r2SCAN": {"vacuum_step_hafnia_less_silica_eV": -1.24, "slab_gap_eV": 1.383, "highest_filled_state_shares": {"O": 0.95, "Si": 0.0, "Hf": 0.05, "Mo": 0.0, "Ge": 0.0}, "lowest_empty_state_shares": {"O": 0.36, "Si": 0.03, "Hf": 0.0, "Mo": 0.61, "Ge": 0.0}, "threshold_shift_V": -0.099, "largest_force_left_eV_per_angstrom": 0.112, "dopants": {"Ge": {"effective_coordination_number": 4.19, "oxygen_bond_angstrom": 1.772, "share_of_its_oxygens_on_Si": 0.33, "share_of_its_oxygens_on_Hf": 0.22}, "Mo": {"effective_coordination_number": 3.88, "oxygen_bond_angstrom": 1.778, "share_of_its_oxygens_on_Si": 0.16, "share_of_its_oxygens_on_Hf": 0.4}}, "Si_O_Si_bridges": 45, "oxygens_on_one_Si": 7, "O_O_bonds": 0}, "structure_from_the_learned_potentials": {"cell_angstrom": [10.5, 10.5, 31.0], "elements": "O Si O O O O Si O O O Si O O O Si O O Si O Si O Si O O O Si O Si Si O Si Si O O O O Si O O O O O Si O O O O O Si Si Si Si O O O O O O O O Si O O Si Si Si O O Si O Si O Hf O O O Hf Hf Hf O O O Hf Hf O O O Hf Hf O O Hf O O O O Hf O O Hf Hf Hf O O O O O O Hf O Hf O O O O O Hf O Hf Hf O Hf O Hf O O O O O O Hf O Hf O O O O O Hf Hf O O O O O O O O O O O Mo Mo O O O O O O O O O Ge O O O Mo Mo O O Mo O Ge Mo", "tags": "101011110110010110111010100010111101110000100001001010100100000101101100222222211122122112121111122112221122211121212121212121212211221212111211111111111111111111111111111111", "positions_angstrom": [[3.289, 3.4, 17.47], [9.276, 6.598, 9.081], [1.403, 10.207, 10.493], [2.996, 5.014, 5.364], [7.749, 9.898, 13.828], [7.66, 8.513, 11.635], [10.214, 5.382, 12.967], [9.287, 0.395, 10.079], [1.563, 6.036, 7.095], [8.337, 6.248, 10.341], [0.101, 0.536, 10.952], [9.256, 2.443, 7.649], [2.486, 1.594, 9.088], [2.766, 9.192, 13.002], [8.118, 1.306, 7.538], [8.304, 2.571, 11.23], [4.11, 5.222, 12.502], [5.619, 5.34, 8.635], [3.674, 0.63, 11.444], [2.839, 0.357, 10.079], [8.977, 4.254, 13.269], [3.418, 9.474, 7.618], [2.785, 3.248, 13.674], [8.483, 7.932, 8.563], [6.379, 2.859, 18.484], [4.455, 5.193, 6.067], [5.246, 6.572, 5.705], [1.819, 4.564, 6.432], [4.005, 10.313, 12.813], [4.248, 5.209, 7.725], [2.588, 1.832, 14.34], [0.791, 3.605, 10.586], [8.735, 2.752, 16.993], [10.371, 4.697, 11.306], [0.328, 7.123, 9.028], [6.613, 6.333, 12.324], [6.942, 9.694, 12.427], [2.33, 3.877, 11.099], [0.644, 3.569, 8.936], [4.739, 2.2, 7.781], [10.146, 8.079, 6.653], [4.772, 8.794, 7.042], [8.017, 6.945, 11.758], [6.522, 4.073, 8.116], [7.016, 1.912, 6.504], [3.622, 9.763, 9.221], [6.17, 6.789, 8.163], [6.924, 0.449, 11.423], [5.922, 2.996, 7.025], [5.887, 7.631, 6.79], [7.918, 1.22, 10.429], [8.675, 8.676, 7.137], [3.88, 0.879, 14.055], [8.685, 10.321, 7.186], [0.495, 2.069, 11.164], [0.257, 4.085, 6.328], [2.465, 3.141, 6.953], [9.415, 6.785, 12.542], [2.119, 8.528, 7.471], [7.323, 1.287, 8.952], [10.026, 3.853, 7.782], [3.101, 0.407, 6.885], [5.366, 3.873, 5.765], [5.596, 5.157, 11.84], [0.922, 7.451, 7.534], [7.863, 3.264, 12.658], [6.373, 3.825, 12.324], [9.201, 5.213, 8.182], [2.657, 4.486, 12.586], [5.4, 5.246, 10.222], [3.167, 1.871, 7.633], [7.318, 8.254, 6.299], [9.736, 2.412, 24.106], [8.381, 9.416, 25.567], [3.13, 5.912, 25.577], [8.381, 5.912, 25.568], [9.749, 5.911, 24.1], [7.079, 4.16, 25.206], [9.748, 9.413, 24.098], [9.535, 5.917, 21.984], [0.222, 3.802, 15.783], [4.117, 0.649, 20.029], [1.834, 7.662, 25.207], [7.086, 7.663, 25.198], [4.226, 5.889, 21.901], [8.322, 0.676, 23.616], [5.931, 2.414, 25.635], [0.123, 2.512, 20.252], [5.273, 6.075, 20.027], [3.072, 4.154, 23.626], [1.72, 6.022, 21.702], [1.826, 0.664, 25.214], [1.706, 2.226, 21.444], [4.243, 9.451, 22.023], [6.675, 7.776, 19.64], [4.134, 7.801, 20.122], [5.458, 9.451, 20.291], [0.678, 2.412, 25.636], [5.601, 4.16, 23.822], [7.962, 7.097, 18.119], [2.984, 4.173, 21.474], [4.496, 5.912, 24.104], [0.353, 4.16, 23.823], [5.941, 5.917, 25.626], [7.014, 8.078, 16.593], [9.483, 2.487, 22.01], [3.085, 7.664, 23.622], [5.6, 0.666, 23.822], [4.484, 2.414, 24.113], [4.527, 4.11, 20.113], [2.854, 0.593, 21.594], [6.785, 5.453, 18.533], [5.942, 9.411, 25.628], [6.899, 9.27, 21.714], [5.611, 7.664, 23.81], [9.366, 9.314, 21.935], [7.079, 0.665, 25.205], [6.955, 2.639, 21.452], [4.496, 9.414, 24.106], [8.133, 7.688, 21.468], [3.122, 2.415, 25.595], [2.709, 7.815, 21.518], [8.323, 4.153, 23.618], [8.138, 4.22, 21.58], [0.689, 5.916, 25.63], [1.717, 9.517, 21.433], [3.13, 9.415, 25.578], [4.216, 2.412, 21.991], [0.352, 0.667, 23.823], [3.071, 0.676, 23.627], [5.434, 2.232, 20.223], [8.741, 5.403, 17.106], [1.828, 4.159, 25.213], [8.373, 2.414, 25.586], [0.544, 2.221, 18.14], [0.363, 7.663, 23.813], [9.602, 0.867, 20.043], [8.336, 7.664, 23.613], [8.249, 0.541, 21.424], [0.309, 5.793, 20.297], [3.153, 5.473, 15.671], [0.688, 9.41, 25.629], [1.037, 5.48, 17.599], [1.173, 7.62, 19.644], [5.228, 9.645, 18.121], [1.042, 9.872, 17.853], [6.432, 4.051, 16.01], [5.367, 9.49, 12.775], [8.938, 9.229, 18.601], [9.404, 4.171, 19.976], [7.584, 2.158, 13.82], [2.921, 5.055, 17.298], [0.095, 2.214, 16.464], [9.652, 0.92, 15.413], [10.036, 7.486, 17.085], [1.41, 5.376, 13.089], [1.833, 1.752, 15.778], [10.155, 10.071, 12.275], [6.84, 0.571, 16.103], [4.058, 6.018, 18.306], [6.944, 5.838, 21.362], [0.562, 9.02, 14.851], [10.323, 5.707, 16.298], [10.188, 6.062, 14.653], [4.638, 9.148, 15.489], [9.192, 7.014, 19.732], [5.91, 9.499, 16.533], [0.082, 8.619, 18.446], [1.417, 0.947, 13.526], [6.703, 0.58, 20.048], [1.039, 9.694, 13.411], [1.547, 4.211, 19.982], [7.998, 0.827, 14.803], [7.338, 3.902, 17.405]]}, "structure_after_r2SCAN": {"cell_angstrom": [10.5, 10.5, 31.0], "elements": "O Si O O O O Si O O O Si O O O Si O O Si O Si O Si O O O Si O Si Si O Si Si O O O O Si O O O O O Si O O O O O Si Si Si Si O O O O O O O O Si O O Si Si Si O O Si O Si O Hf O O O Hf Hf Hf O O O Hf Hf O O O Hf Hf O O Hf O O O O Hf O O Hf Hf Hf O O O O O O Hf O Hf O O O O O Hf O Hf Hf O Hf O Hf O O O O O O Hf O Hf O O O O O Hf Hf O O O O O O O O O O O Mo Mo O O O O O O O O O Ge O O O Mo Mo O O Mo O Ge Mo", "tags": "101011110110010110111010100010111101110000100001001010100100000101101100222222211122122112121111122112221122211121212121212121212211221212111211111111111111111111111111111111", "positions_angstrom": [[3.539, 3.375, 17.185], [9.276, 6.598, 9.081], [1.434, 10.219, 10.564], [2.996, 5.014, 5.364], [7.75, 9.867, 13.827], [7.741, 8.495, 11.615], [10.277, 5.363, 12.954], [9.334, 0.414, 10.034], [1.563, 6.036, 7.095], [8.361, 6.229, 10.343], [0.115, 0.566, 10.956], [9.256, 2.443, 7.649], [2.486, 1.594, 9.088], [2.829, 9.141, 12.924], [8.118, 1.306, 7.538], [8.348, 2.568, 11.205], [4.168, 5.181, 12.492], [5.619, 5.34, 8.635], [3.73, 0.634, 11.424], [2.86, 0.366, 10.084], [9.042, 4.23, 13.234], [3.418, 9.474, 7.618], [2.861, 3.171, 13.63], [8.483, 7.932, 8.563], [6.526, 2.712, 18.398], [4.455, 5.193, 6.067], [5.246, 6.572, 5.705], [1.819, 4.564, 6.432], [4.071, 10.254, 12.754], [4.248, 5.209, 7.725], [2.706, 1.748, 14.297], [0.832, 3.611, 10.577], [8.862, 2.591, 16.902], [10.431, 4.721, 11.286], [0.328, 7.123, 9.028], [6.669, 6.317, 12.333], [6.996, 9.66, 12.401], [2.379, 3.856, 11.073], [0.644, 3.569, 8.936], [4.739, 2.2, 7.781], [10.146, 8.079, 6.653], [4.772, 8.794, 7.042], [8.071, 6.926, 11.764], [6.522, 4.073, 8.116], [7.016, 1.912, 6.504], [3.622, 9.763, 9.221], [6.17, 6.789, 8.163], [6.994, 0.432, 11.422], [5.922, 2.996, 7.025], [5.887, 7.631, 6.79], [7.955, 1.218, 10.414], [8.675, 8.676, 7.137], [3.996, 0.796, 14.017], [8.685, 10.321, 7.186], [0.521, 2.09, 11.18], [0.257, 4.085, 6.328], [2.465, 3.141, 6.953], [9.486, 6.778, 12.523], [2.119, 8.528, 7.471], [7.323, 1.287, 8.952], [10.026, 3.853, 7.782], [3.101, 0.407, 6.885], [5.366, 3.873, 5.765], [5.653, 5.142, 11.841], [0.922, 7.451, 7.534], [7.919, 3.243, 12.645], [6.429, 3.805, 12.316], [9.201, 5.213, 8.182], [2.726, 4.436, 12.57], [5.431, 5.249, 10.225], [3.167, 1.871, 7.633], [7.318, 8.254, 6.299], [9.958, 2.289, 24.067], [8.604, 9.293, 25.528], [3.353, 5.788, 25.538], [8.603, 5.788, 25.529], [9.971, 5.788, 24.06], [7.302, 4.036, 25.167], [9.971, 9.29, 24.059], [9.757, 5.8, 21.951], [0.336, 3.712, 15.707], [4.34, 0.521, 19.982], [2.056, 7.538, 25.168], [7.308, 7.539, 25.159], [4.448, 5.76, 21.857], [8.545, 0.553, 23.577], [6.154, 2.291, 25.596], [0.333, 2.406, 20.204], [5.482, 5.946, 19.98], [3.295, 4.031, 23.586], [1.945, 5.911, 21.668], [2.049, 0.541, 25.175], [1.94, 2.105, 21.366], [4.47, 9.33, 21.979], [6.88, 7.643, 19.577], [4.351, 7.667, 20.086], [5.677, 9.326, 20.232], [0.901, 2.289, 25.597], [5.824, 4.036, 23.783], [8.163, 6.944, 18.085], [3.195, 4.047, 21.422], [4.719, 5.789, 24.065], [0.575, 4.036, 23.784], [6.163, 5.794, 25.587], [7.277, 7.989, 16.572], [9.708, 2.368, 21.963], [3.308, 7.541, 23.583], [5.823, 0.543, 23.783], [4.707, 2.29, 24.074], [4.713, 3.985, 20.048], [3.079, 0.467, 21.557], [6.994, 5.295, 18.499], [6.164, 9.287, 25.589], [7.119, 9.134, 21.653], [5.834, 7.54, 23.771], [9.591, 9.188, 21.887], [7.302, 0.542, 25.166], [7.172, 2.548, 21.381], [4.718, 9.29, 24.067], [8.352, 7.568, 21.426], [3.345, 2.292, 25.556], [2.948, 7.696, 21.497], [8.546, 4.03, 23.578], [8.357, 4.11, 21.547], [0.912, 5.792, 25.591], [1.947, 9.39, 21.392], [3.352, 9.292, 25.539], [4.441, 2.288, 21.945], [0.575, 0.543, 23.784], [3.294, 0.552, 23.588], [5.647, 2.107, 20.182], [8.955, 5.225, 17.095], [2.05, 4.036, 25.174], [8.595, 2.291, 25.546], [0.678, 2.151, 18.075], [0.586, 7.54, 23.774], [9.831, 0.746, 19.997], [8.558, 7.541, 23.574], [8.486, 0.412, 21.375], [0.524, 5.691, 20.281], [3.582, 5.531, 15.481], [0.911, 9.286, 25.59], [1.359, 5.433, 17.365], [1.362, 7.505, 19.575], [5.417, 9.503, 18.073], [1.21, 9.726, 17.714], [6.593, 3.95, 15.952], [5.414, 9.41, 12.67], [9.152, 9.108, 18.625], [9.617, 4.058, 19.939], [7.679, 2.117, 13.796], [3.237, 5.049, 17.071], [0.229, 2.126, 16.401], [9.8, 0.832, 15.307], [10.178, 7.34, 17.049], [1.476, 5.314, 13.084], [1.962, 1.655, 15.736], [10.139, 10.148, 12.292], [7.028, 0.5, 16.132], [4.329, 5.925, 18.211], [7.164, 5.718, 21.312], [0.671, 8.927, 14.745], [10.491, 5.599, 16.233], [10.245, 6.009, 14.612], [4.911, 9.034, 15.408], [9.388, 6.861, 19.691], [6.14, 9.385, 16.499], [0.274, 8.491, 18.382], [1.541, 0.86, 13.485], [6.923, 0.463, 20.019], [1.091, 9.632, 13.304], [1.746, 4.115, 19.931], [8.117, 0.791, 14.783], [7.497, 3.767, 17.346]]}, "run_times": ["melt and quench of 2 cells with the learned potential PET-MAD, 64 runs (174 atoms): 3,781 to 7,024 s each on 4 vCPUs (AMD EPYC, Intel Xeon).", "r²SCAN relaxation, 128 runs (174 atoms): 132 to 1,080 s each on 16 vCPUs (AMD EPYC, Intel Xeon).", "HSE06 single point, 3 runs (174 atoms): 662 to 1,084 s each on 16 vCPUs (AMD EPYC, Intel Xeon)."]}